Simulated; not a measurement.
{"formula": "In2NpCl6", "space_group": "P4_2/mnm", "property": "relaxed structure and formation energy", "method": {"name": "r²SCAN+rVV10", "program": "dft", "known_error": "On compounds of Pa to Cm in our tests, with or without rVV10, it missed over 50 measured formation enthalpies by 0.07 to 0.08 eV per atom and 147 volumes by 2.2% on average."}, "notes": ["A learned potential took the relaxation's first steps, and DFT finished it. No distortion of lower symmetry was looked for, except any that an order of spins or orbitals brings, so the crystal may be unstable against one.", "The values with spin–orbit coupling rest on a further run, with no atom moved and the spins started along c. All the others leave it out. With Pa to Cm we haven't tested the coupling's effect on the formation energy against measurement, and it can differ much between functionals and between programs.", "The hull is built from a list of measured and predicted phases of these elements, in the same method. Most of those were relaxed by a learned potential and then loosely by DFT, which in a few left the potential's cell as it was.", "In our tests the cohesive energies of Th to Cm missed by up to 1 eV per atom.", "A label such as Cl1 counts that element's sites, in the structure's order.", "The formation energy is relative to fcc In, α-Np and Cl₂ molecules.", "Our list of phases has no other structure of this formula, so none was compared.", "A partly filled 5f shell has several states in r²SCAN, and a calculation can end in one that is up to 0.1 eV per atom above the lowest, with another gap and another ranking of the magnetic orders.", "The moments on neptunium are the spins alone, without the orbital moment, which opposes the spin and is usually as large or larger. The real moments on neptunium, and their order, may be quite different, or they may vanish.", "Neptunium has no stable isotope, so this crystal is radioactive.", "Its gap is called direct or indirect in the zone of the magnetic cell, which is twice as large as the crystal's primitive cell and folds its bands. r²SCAN puts the filled 5f levels of neptunium too high and the empty ones too low, so the real gap may be much wider than r²SCAN's, as it was by 1.5 to 2 eV in our tests of three dioxides.", "r²SCAN+rVV10 can choose the wrong magnetic order, or give one to a crystal that really has none."], "caution": "Some of these results are doubtful; see the notes after them.", "values": {"formation_energy_eV_per_atom": -1.643, "energy_above_hull_meV_per_atom": 150, "cohesive_energy_eV_per_atom": 3.65, "band_gap_eV": 0.88, "gap_is_direct": false, "least_direct_gap_eV": 0.91, "density_g_per_cm3": 3.61, "volume_Å3_per_atom": 34.72, "magnetic_order": "antiferromagnetic", "kind_of_order_is_decided_in_this_method": false, "net_moment_μB_per_formula_unit": 0.0, "formation_energy_with_spin_orbit_eV_per_atom": -1.636, "band_gap_with_spin_orbit_eV": 0.87, "dimensions_of_bonding": 3, "is_polar": false, "nearest_neighbours_Å": {"Np–Cl": 2.61, "In–Cl": 3.07}, "neighbours": {"In": "6 Cl (2 at 3.07, 2 at 3.11 and 2 at 3.14 Å) [InCl₆ octahedron, angles 70 to 100°]", "Np": "6 Cl (2 at 2.61 and 4 at 2.62 Å) [NpCl₆ octahedron, angles 85 to 95°]", "Cl1": "1 Np at 2.61 Å and 2 In at 3.14 Å", "Cl2": "1 Np at 2.62 Å and 2 In at 3.07 and 3.11 Å"}, "lowest_mixture_of_other_formulas": [{"formula": "In7Cl9", "space_group": "Pa-3", "share_of_atoms": 0.444, "formation_energy_eV_per_atom": -1.137, "structure_is_from": "the Materials Project"}, {"formula": "NpCl3", "space_group": "P6_3/m", "share_of_atoms": 0.444, "formation_energy_eV_per_atom": -2.533, "structure_is_from": "the Materials Project"}, {"formula": "InCl3", "space_group": "C2/m", "share_of_atoms": 0.111, "formation_energy_eV_per_atom": -1.461, "structure_is_by_analogy": true}], "energy_above_that_mixture_meV_per_atom": 150}, "structure": {"cell": {"a": 6.826, "c": 13.416}, "sites": [["In", "4e", 0, 0, 0.3337], ["Np", "2a", 0, 0, 0], ["Cl", "4f", 0.2705, 0.2705, 0], ["Cl", "8j", 0.316, 0.316, 0.3565]], "relaxed_in": "r²SCAN+rVV10", "before_relaxation": {"source": "a calculated one from the Open Quantum Materials Database", "space_group": "P4_2/mnm", "cell": {"a": 6.945, "c": 13.345}, "sites": [["In", "4e", 0, 0, 0.3338], ["Np", "2a", 0, 0, 0], ["Cl", "4f", 0.2654, 0.2654, 0], ["Cl", "8j", 0.3182, 0.3182, 0.355]]}}, "notes_on_the_results": {"notes": ["The lowest orders that were compared lie within 1 meV per magnetic atom of each other, so in this method the crystal would order only below about 10 K, if at all, unless other pairs of spins couple more strongly.", "Through its 6 Cl, In shares edges with 1 In and 1 Np, and corners with 4 In (In–Cl–In 119°) and 4 Np. Through its 6 Cl, Np shares edges with 2 In, and corners with 8 In.", "The magnetic order is undecided, since the lowest states are too close to rank with confidence.", "The gap depends on the order: in r²SCAN+rVV10 and on the same k-points, another state, with a net moment of 3.0 μB per formula unit, has a gap that is 0.17 eV narrower."]}, "run_times": {"relaxation_and_ground_state": ["The learned potential PET-OMat, first guess at the structure, which DFT may not use (18 atoms): 10 s on 4 vCPUs (Intel Xeon).", "r²SCAN+rVV10 single point, 2 runs (18 atoms): 92 s (36 k-points, light settings) and 2.0 min (16 k-points, spin-polarised) on 4 vCPUs (Intel Xeon).", "r²SCAN+rVV10 single point, 8 runs (spin-polarised): from 24 s (18 atoms, 36 k-points, light settings) to 1.8 min (36 atoms, 3×3×3 k-mesh, light settings) on 16 vCPUs (Intel Xeon), summing to 8.0 min.", "r²SCAN+rVV10 relaxation, 4 runs (spin-polarised): from 83 s (18 atoms, 36 k-points, 3 steps) to 3.5 min (18 atoms, 16 k-points, 12 steps) on 16 vCPUs (Intel Xeon), summing to 9.1 min.", "r²SCAN+rVV10 single point with band energies, 3 runs (36 atoms, spin-polarised): from 2.4 min (32 k-points, bands at 15 k-points) to 4.4 min (32 k-points, bands at 42 k-points) on 16 vCPUs (Intel Xeon), summing to 9.6 min.", "r²SCAN+rVV10+SOC single point with band energies (36 atoms, 18 k-points, bands at 10 k-points): 26 min on 16 vCPUs (Intel Xeon).", "Together these used 14 vCPU-hours."]}}